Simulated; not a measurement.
{"formula": "Ba3SrNb2O9", "space_group": "P6_3/m", "property": "infrared spectrum", "method": {"name": "r²SCAN, from the harmonic vibrations at Γ and the Born charges", "program": "dft", "known_error": "In our tests of r²SCAN on 200 measured infrared and Raman lines of 41 crystals, half of the frequencies were within 1.6% and nine in ten within 7%, soft ones worst, but no intensity was compared with a measurement."}, "notes": ["By symmetry, the optical modes are 7Ag + 6E1g + 8E2g, seen in Raman spectra alone; 7Au + 8E1u, seen in infrared spectra alone; and 7Bg + 8Bu + 7E2u, seen in neither.", "Only a few kinds of bond are examined in naming a mode's motion, so it may also stretch others.", "The lines are at their harmonic, transverse frequencies. Stability away from Γ wasn't calculated. Intensities are areas, averaged over directions and for a mole of the formula as it's written. A relative one has the largest as 100, and is null where symmetry forbids the line. Brackets give the direction of the field that is absorbed. Only the main shares of the kinetic energy are given.", "The remaining notes are on the crystal's structure and ground state.", "In a wide-gap oxide of Ti, V, Nb, Ta, Mo or W, the gap in r²SCAN is typically 0 to 15% below the measured edge of absorption, by our tests."], "values": {"infrared_active_lines": 15, "strongest_line_cm-1": 640, "its_intensity_km_per_mol": 4950, "total_intensity_km_per_mol": 13265, "highest_polar_longitudinal_frequency_cm-1": 786, "lines": [{"frequency_cm-1": 37, "symmetry": "E1g", "relative_intensity": null, "raman_active": true, "kinetic_energy": "O 57%, Ba 30%", "motion": "turns Nb₂O₉ groups"}, {"frequency_cm-1": 41, "symmetry": "Bg", "relative_intensity": null, "raman_active": false, "kinetic_energy": "Ba 92%"}, {"frequency_cm-1": 45, "symmetry": "E2g", "relative_intensity": null, "raman_active": true, "kinetic_energy": "Ba 59%, O 21%, Nb 20%"}, {"frequency_cm-1": 47, "symmetry": "E2u", "relative_intensity": null, "raman_active": false, "kinetic_energy": "Ba 39%, O 25%, Nb 22%"}, {"frequency_cm-1": 67, "symmetry": "Au (∥ c)", "relative_intensity": 3, "raman_active": false, "kinetic_energy": "Ba 68%, Nb 15%"}, {"frequency_cm-1": 85, "symmetry": "Ag", "relative_intensity": null, "raman_active": true, "kinetic_energy": "Ba 98%"}, {"frequency_cm-1": 86, "symmetry": "Au (∥ c)", "relative_intensity": 1, "raman_active": false, "kinetic_energy": "Ba 77%"}, {"frequency_cm-1": 87, "symmetry": "Bg", "relative_intensity": null, "raman_active": false, "kinetic_energy": "Ba 99%"}, {"frequency_cm-1": 96, "symmetry": "Bu", "relative_intensity": null, "raman_active": false, "kinetic_energy": "Ba 99%"}, {"frequency_cm-1": 98, "symmetry": "E1u (⊥ c)", "relative_intensity": 6, "raman_active": false, "kinetic_energy": "Ba 81%"}, {"frequency_cm-1": 99, "symmetry": "E2g", "relative_intensity": null, "raman_active": true, "kinetic_energy": "Ba 75%, O 22%"}, {"frequency_cm-1": 108, "symmetry": "E2u", "relative_intensity": null, "raman_active": false, "kinetic_energy": "O 72%"}, {"frequency_cm-1": 117, "symmetry": "E1g", "relative_intensity": null, "raman_active": true, "kinetic_energy": "Ba 62%, O 37%"}, {"frequency_cm-1": 118, "symmetry": "Bg", "relative_intensity": null, "raman_active": false, "kinetic_energy": "Nb 69%, O 25%", "motion": "shifts Nb₂O₉ groups"}, {"frequency_cm-1": 123, "symmetry": "E1u (⊥ c)", "relative_intensity": 23, "raman_active": false, "kinetic_energy": "O 47%, Ba 45%"}, {"frequency_cm-1": 127, "symmetry": "E2g", "relative_intensity": null, "raman_active": true, "kinetic_energy": "Ba 58%, O 36%"}, {"frequency_cm-1": 133, "symmetry": "E2u", "relative_intensity": null, "raman_active": false, "kinetic_energy": "Ba 49%, Sr 30%, Nb 16%"}, {"frequency_cm-1": 147, "symmetry": "E1u (⊥ c)", "relative_intensity": 0, "raman_active": false, "kinetic_energy": "Sr 45%, O 34%, Ba 20%"}, {"frequency_cm-1": 150, "symmetry": "Bu", "relative_intensity": null, "raman_active": false, "kinetic_energy": "O 61%, Sr 36%", "motion": "turns Nb₂O₉ groups"}, {"frequency_cm-1": 163, "symmetry": "Ag", "relative_intensity": null, "raman_active": true, "kinetic_energy": "O 99%", "motion": "turns Nb₂O₉ groups"}, {"frequency_cm-1": 172, "symmetry": "Bu", "relative_intensity": null, "raman_active": false, "kinetic_energy": "O 53%, Sr 38%"}, {"frequency_cm-1": 173, "symmetry": "E2g", "relative_intensity": null, "raman_active": true, "kinetic_energy": "O 79%", "motion": "bends Nb₂O₉ groups"}, {"frequency_cm-1": 176, "symmetry": "Au (∥ c)", "relative_intensity": 6, "raman_active": false, "kinetic_energy": "Sr 51%, O 44%"}, {"frequency_cm-1": 177, "symmetry": "E1g", "relative_intensity": null, "raman_active": true, "kinetic_energy": "Nb 72%, O 20%"}, {"frequency_cm-1": 182, "symmetry": "E1u (⊥ c)", "relative_intensity": 22, "raman_active": false, "kinetic_energy": "O 54%, Sr 34%"}, {"frequency_cm-1": 203, "symmetry": "E2u", "relative_intensity": null, "raman_active": false, "kinetic_energy": "Nb 45%, Sr 39%"}, {"frequency_cm-1": 219, "symmetry": "Bg", "relative_intensity": null, "raman_active": false, "kinetic_energy": "O 95%", "motion": "bends Nb₂O₉ groups"}, {"frequency_cm-1": 226, "symmetry": "Au (∥ c)", "relative_intensity": 1, "raman_active": false, "kinetic_energy": "O 58%, Sr 32%", "motion": "bends Nb₂O₉ groups"}, {"frequency_cm-1": 249, "symmetry": "Ag", "relative_intensity": null, "raman_active": true, "kinetic_energy": "O 75%, Nb 25%", "motion": "bends Nb₂O₉ groups"}, {"frequency_cm-1": 252, "symmetry": "Bu", "relative_intensity": null, "raman_active": false, "kinetic_energy": "O 93%", "motion": "bends Nb₂O₉ groups"}, {"frequency_cm-1": 270, "symmetry": "Ag", "relative_intensity": null, "raman_active": true, "kinetic_energy": "O 66%, Nb 34%", "motion": "bends Nb₂O₉ groups"}, {"frequency_cm-1": 288, "symmetry": "Bu", "relative_intensity": null, "raman_active": false, "kinetic_energy": "Nb 52%, O 28%, Sr 20%", "motion": "bends Nb₂O₉ groups"}, {"frequency_cm-1": 292, "symmetry": "E2u", "relative_intensity": null, "raman_active": false, "kinetic_energy": "O 98%", "motion": "bends Nb₂O₉ groups"}, {"frequency_cm-1": 298, "symmetry": "E1u (⊥ c)", "relative_intensity": 4, "raman_active": false, "kinetic_energy": "O 95%"}, {"frequency_cm-1": 300, "symmetry": "Au (∥ c)", "relative_intensity": 22, "raman_active": false, "kinetic_energy": "O 72%, Nb 28%", "motion": "bends Nb₂O₉ groups"}, {"frequency_cm-1": 303, "symmetry": "E2g", "relative_intensity": null, "raman_active": true, "kinetic_energy": "O 91%", "motion": "stretches Nb–O"}, {"frequency_cm-1": 308, "symmetry": "E1g", "relative_intensity": null, "raman_active": true, "kinetic_energy": "O 99%", "motion": "bends Nb₂O₉ groups"}, {"frequency_cm-1": 333, "symmetry": "E1u (⊥ c)", "relative_intensity": 37, "raman_active": false, "kinetic_energy": "O 59%, Nb 38%", "motion": "bends Nb₂O₉ groups"}, {"frequency_cm-1": 336, "symmetry": "E2g", "relative_intensity": null, "raman_active": true, "kinetic_energy": "O 66%, Nb 33%", "motion": "bends Nb₂O₉ groups"}, {"frequency_cm-1": 348, "symmetry": "Bg", "relative_intensity": null, "raman_active": false, "kinetic_energy": "O 91%", "motion": "bends Nb₂O₉ groups"}, {"frequency_cm-1": 370, "symmetry": "Ag", "relative_intensity": null, "raman_active": true, "kinetic_energy": "O 68%, Nb 30%", "motion": "bends Nb₂O₉ groups"}, {"frequency_cm-1": 372, "symmetry": "Bu", "relative_intensity": null, "raman_active": false, "kinetic_energy": "O 75%, Nb 22%", "motion": "bends Nb₂O₉ groups"}, {"frequency_cm-1": 421, "symmetry": "E1u (⊥ c)", "relative_intensity": 2, "raman_active": false, "kinetic_energy": "O 99%", "motion": "bends Nb₂O₉ groups"}, {"frequency_cm-1": 422, "symmetry": "E2g", "relative_intensity": null, "raman_active": true, "kinetic_energy": "O 99%", "motion": "bends Nb₂O₉ groups"}, {"frequency_cm-1": 432, "symmetry": "E2u", "relative_intensity": null, "raman_active": false, "kinetic_energy": "O 98%", "motion": "stretches Nb–O antisymmetrically"}, {"frequency_cm-1": 432, "symmetry": "E1g", "relative_intensity": null, "raman_active": true, "kinetic_energy": "O 98%", "motion": "stretches Nb–O antisymmetrically"}, {"frequency_cm-1": 495, "symmetry": "Au (∥ c)", "relative_intensity": 31, "raman_active": false, "kinetic_energy": "O 88%", "motion": "stretches Nb–O"}, {"frequency_cm-1": 523, "symmetry": "Ag", "relative_intensity": null, "raman_active": true, "kinetic_energy": "O 95%", "motion": "stretches Nb–O symmetrically"}, {"frequency_cm-1": 524, "symmetry": "Bu", "relative_intensity": null, "raman_active": false, "kinetic_energy": "O 94%", "motion": "stretches Nb–O symmetrically"}, {"frequency_cm-1": 592, "symmetry": "Bg", "relative_intensity": null, "raman_active": false, "kinetic_energy": "O 86%", "motion": "stretches Nb–O"}, {"frequency_cm-1": 637, "symmetry": "E2u", "relative_intensity": null, "raman_active": false, "kinetic_energy": "O 88%", "motion": "stretches Nb–O antisymmetrically"}, {"frequency_cm-1": 640, "symmetry": "E1u (⊥ c)", "relative_intensity": 100, "raman_active": false, "kinetic_energy": "O 85%", "motion": "stretches Nb–O antisymmetrically"}, {"frequency_cm-1": 642, "symmetry": "E1g", "relative_intensity": null, "raman_active": true, "kinetic_energy": "O 88%", "motion": "stretches Nb–O antisymmetrically"}, {"frequency_cm-1": 645, "symmetry": "E2g", "relative_intensity": null, "raman_active": true, "kinetic_energy": "O 86%", "motion": "stretches Nb–O antisymmetrically"}, {"frequency_cm-1": 751, "symmetry": "Au (∥ c)", "relative_intensity": 11, "raman_active": false, "kinetic_energy": "O 99%", "motion": "stretches Nb–O symmetrically"}, {"frequency_cm-1": 794, "symmetry": "Bg", "relative_intensity": null, "raman_active": false, "kinetic_energy": "O 96%", "motion": "stretches Nb–O symmetrically"}, {"frequency_cm-1": 799, "symmetry": "Bu", "relative_intensity": null, "raman_active": false, "kinetic_energy": "O 95%", "motion": "stretches Nb–O symmetrically"}, {"frequency_cm-1": 807, "symmetry": "Ag", "relative_intensity": null, "raman_active": true, "kinetic_energy": "O 95%", "motion": "stretches Nb–O symmetrically"}]}, "structure": {"cell": {"a": 6.077, "c": 15.499}, "sites": [["Ba", "2a", 0, 0, 0.25], ["Ba", "4f", "1/3", "2/3", 0.122], ["Sr", "2b", 0, 0, 0], ["Nb", "4f", "1/3", "2/3", 0.654], ["O", "6h", 0.4754, 0.0425, 0.25], ["O", "12i", 0.1156, 0.354, 0.5993]], "relaxed_in": "r²SCAN", "starting_structure": "a measured one from the Crystallography Open Database"}, "ground_state": {"method": "r²SCAN", "program": "dft", "energy_above_hull_meV_per_atom": 0, "magnetic_order": "none"}, "notes_on_the_results": {"notes": ["The Born charges, as means over directions and each element's atoms, are 2.73 for Ba, 3.10 for Sr, 5.07 for Nb and −2.38 for O. A line's dipole needn't follow from the mean Born charges, since their principal values run from 1.80 to 3.05 for Ba and from −3.91 to −1.44 for O."]}, "run_times": {"this_property": ["r²SCAN DFPT Γ-point phonons, permittivity and Born charges with their ground state (30 atoms, 32 k-points, further k-points of its own for the field's response): 2.0 min on 16 vCPUs (Intel Xeon)."]}}